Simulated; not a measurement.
{"formula": "NaZn4As3", "space_group": "R-3m", "property": "elastic stiffness", "method": {"name": "r²SCAN, from the stresses under strains of about 1% with the atoms relaxed, at 0 K", "program": "dft", "known_error": "In our tests of r²SCAN on semiconductors and insulators without moments, the bulk modulus was typically 6% from the measured one (167 crystals), and the shear modulus 4%, mostly too high (57)."}, "notes": ["The constants are the independent ones, in Voigt's notation, with x along a and y in the plane of a and b.", "The first three moduli are a polycrystal's, as Hill's means of Reuss's and Voigt's bounds, and they give the sound speeds and the Debye temperature. The hydrostatic bulk modulus is a single crystal's, in the limit of zero pressure. The minimum conductivity is Cahill's estimate of what vibrations alone would carry in the same solid fully disordered, at high temperature, and isn't the crystal's.", "An elastically stable crystal can still have unstable vibrations."], "caution": "The crystal's structure or ground state is in some doubt; see the notes after the results.", "structure": {"cell": {"a": 4.134, "c": 32.785}, "sites": [["Na", "3a", 0, 0, 0], ["Zn", "6c", 0, 0, 0.1992], ["Zn", "6c", 0, 0, 0.4084], ["As", "3b", 0, 0, 0.5], ["As", "6c", 0, 0, 0.2737]], "relaxed_in": "r²SCAN", "starting_structure": "a measured one from the Crystallography Open Database"}, "values": {"bulk_modulus_GPa": 49.4, "shear_modulus_GPa": 29.8, "young_modulus_GPa": 74.4, "poisson_ratio": 0.25, "elastically_stable": true, "elastic_constants_GPa": {"C11": 124, "C12": 40.3, "C13": 20.1, "C33": 65.2, "C44": 20.2, "C14": 3.0}, "density_g_per_cm3": 5.23, "hydrostatic_bulk_modulus_GPa": 46.2, "bulk_modulus_bounds_GPa": [46.2, 52.7], "shear_modulus_bounds_GPa": [27.6, 31.9], "universal_anisotropy_index": 0.92, "bulk_over_shear_modulus": 1.66, "young_moduli_along_x_y_z_GPa": [107, 107, 60.3], "linear_compressibilities_along_x_y_z_per_TPa": [4.56, 4.56, 12.5], "longitudinal_sound_speed_km_per_s": 4.13, "transverse_sound_speed_km_per_s": 2.39, "mean_sound_speed_km_per_s": 2.65, "debye_temperature_K": 290, "minimum_lattice_thermal_conductivity_W_per_m_K": 0.67}, "ground_state": {"method": "r²SCAN", "program": "dft", "energy_above_hull_meV_per_atom": 0, "magnetic_order": "none"}, "notes_on_the_results": {"notes": ["The remaining notes are on the crystal's structure and ground state.", "In r²SCAN, a gap as narrow as this crystal's is often half the real one, or less."]}, "run_times": {"this_property": ["r²SCAN relaxation in a fixed cell for the elastic constants, 4 runs (8 atoms, 16×16×16 k-mesh): from 3.9 min (4 steps) to 4.9 min (6 steps) on 16 vCPUs (AMD EPYC), summing to 18 min."]}}